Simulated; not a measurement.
{"formula": "LaMgON", "space_group": "Pca2_1", "property": "Raman spectrum", "method": {"name": "harmonic modes at Γ, from force constants, Born charges and Raman tensors by perturbation theory in r²SCAN, with Placzek's formula for a powder's areas at 532 nm and 300 K, off resonance", "program": "The DFT code, with our own scripts for the modes, their symmetries and their areas", "known_error": "In our tests on 40 insulators, half of 110 measured Raman lines were met within 1.4%, and nine in ten within 7%; the line of largest area was the one that is measured strongest in 8 of 10 crystals (whose spectra we took from memory), and no efficiency was set against a measured one."}, "notes": ["Strongest means of largest area. Widths aren't calculated, and a narrow line may stand taller.", "Only a few kinds of bond are examined in naming a mode's motion, so it may also stretch others.", "Stability away from Γ wasn't calculated.", "The remaining notes are on the crystal's structure and ground state.", "The gap in r²SCAN is typically 20 to 30% too narrow, by our tests."], "caution": "Some of these results are doubtful; see the notes after them.", "values": {"lines_allowed_by_symmetry": 45, "strongest_line_cm-1": 291, "strongest_line_percent_of_area": 13, "strongest_line_efficiency_1e-9_per_cm_per_sr": 160, "total_efficiency_1e-9_per_cm_per_sr": 1200, "lines": [{"frequency_cm-1": 98, "symmetry": "B1", "area_percent_of_strongest": 2, "kinetic_energy_and_motion": "La 76%"}, {"frequency_cm-1": 107, "symmetry": "A2", "area_percent_of_strongest": 6, "kinetic_energy_and_motion": "La 95%"}, {"frequency_cm-1": 110, "symmetry": "B2", "area_percent_of_strongest": "<1", "kinetic_energy_and_motion": "La 97%"}, {"frequency_cm-1": 112, "symmetry": "A1", "area_percent_of_strongest": 69, "kinetic_energy_and_motion": "La 78%"}, {"frequency_cm-1": 118, "symmetry": "A2", "area_percent_of_strongest": 2, "kinetic_energy_and_motion": "La 95%"}, {"frequency_cm-1": 120, "symmetry": "A2", "area_percent_of_strongest": "<1", "kinetic_energy_and_motion": "La 86%"}, {"frequency_cm-1": 141, "symmetry": "A1", "area_percent_of_strongest": 24, "kinetic_energy_and_motion": "La 41%, Mg 29%, O 21%"}, {"frequency_cm-1": 143, "symmetry": "B1", "area_percent_of_strongest": 14, "kinetic_energy_and_motion": "La 89%"}, {"frequency_cm-1": 158, "symmetry": "B2", "area_percent_of_strongest": "<1", "kinetic_energy_and_motion": "La 94%"}, {"frequency_cm-1": 160, "symmetry": "A1", "area_percent_of_strongest": 35, "kinetic_energy_and_motion": "La 78%"}, {"frequency_cm-1": 165, "symmetry": "B1", "area_percent_of_strongest": 14, "kinetic_energy_and_motion": "La 39%, Mg 34%, O 25%"}, {"frequency_cm-1": 202, "symmetry": "B2", "area_percent_of_strongest": 13, "kinetic_energy_and_motion": "N 77%"}, {"frequency_cm-1": 206, "symmetry": "A2", "area_percent_of_strongest": 23, "kinetic_energy_and_motion": "N 64%, Mg 20%"}, {"frequency_cm-1": 216, "symmetry": "A1", "area_percent_of_strongest": 54, "kinetic_energy_and_motion": "N 33%, Mg 25%, La 23%"}, {"frequency_cm-1": 225, "symmetry": "B1", "area_percent_of_strongest": 46, "kinetic_energy_and_motion": "N 72%"}, {"frequency_cm-1": 235, "symmetry": "A1", "area_percent_of_strongest": 48, "kinetic_energy_and_motion": "N 71%, Mg 17%"}, {"frequency_cm-1": 241, "symmetry": "B2", "area_percent_of_strongest": 13, "kinetic_energy_and_motion": "Mg 40%, O 29%, La 28%"}, {"frequency_cm-1": 270, "symmetry": "A2", "area_percent_of_strongest": 19, "kinetic_energy_and_motion": "Mg 46%, O 31%, N 15%"}, {"frequency_cm-1": 278, "symmetry": "A2", "area_percent_of_strongest": 3, "kinetic_energy_and_motion": "Mg 42%, N 28%, O 25%"}, {"frequency_cm-1": 280, "symmetry": "B1", "area_percent_of_strongest": 30, "kinetic_energy_and_motion": "N 49%, Mg 34%"}, {"frequency_cm-1": 291, "symmetry": "A1", "area_percent_of_strongest": 100, "kinetic_energy_and_motion": "N 65%, Mg 17%, O 16%"}, {"frequency_cm-1": 300, "symmetry": "B1", "area_percent_of_strongest": 16, "kinetic_energy_and_motion": "N 60%, Mg 18%, O 17%"}, {"frequency_cm-1": 300, "symmetry": "B2", "area_percent_of_strongest": 15, "kinetic_energy_and_motion": "N 38%, O 34%, Mg 26%"}, {"frequency_cm-1": 320, "symmetry": "B2", "area_percent_of_strongest": 17, "kinetic_energy_and_motion": "N 54%, Mg 34%"}, {"frequency_cm-1": 325, "symmetry": "A2", "area_percent_of_strongest": "<1", "kinetic_energy_and_motion": "Mg 44%, N 35%, O 19%"}, {"frequency_cm-1": 327, "symmetry": "A1", "area_percent_of_strongest": 44, "kinetic_energy_and_motion": "Mg 74%, O 17%"}, {"frequency_cm-1": 364, "symmetry": "A2", "area_percent_of_strongest": "<1", "kinetic_energy_and_motion": "N 58%, Mg 31%"}, {"frequency_cm-1": 374, "symmetry": "B1", "area_percent_of_strongest": 7, "kinetic_energy_and_motion": "O 49%, Mg 41%"}, {"frequency_cm-1": 376, "symmetry": "A1", "area_percent_of_strongest": 27, "kinetic_energy_and_motion": "O 38%, N 34%, Mg 26%"}, {"frequency_cm-1": 391, "symmetry": "B2", "area_percent_of_strongest": 3, "kinetic_energy_and_motion": "Mg 60%, O 34%; stretches Mg–O"}, {"frequency_cm-1": 403, "symmetry": "A2", "area_percent_of_strongest": 10, "kinetic_energy_and_motion": "Mg 55%, O 36%"}, {"frequency_cm-1": 422, "symmetry": "B2", "area_percent_of_strongest": "<1", "kinetic_energy_and_motion": "Mg 48%, N 32%, O 18%"}, {"frequency_cm-1": 432, "symmetry": "B1", "area_percent_of_strongest": 1, "kinetic_energy_and_motion": "Mg 90%"}, {"frequency_cm-1": 451, "symmetry": "A2", "area_percent_of_strongest": 13, "kinetic_energy_and_motion": "N 78%"}, {"frequency_cm-1": 469, "symmetry": "B1", "area_percent_of_strongest": "<1", "kinetic_energy_and_motion": "N 79%, O 15%"}, {"frequency_cm-1": 470, "symmetry": "B2", "area_percent_of_strongest": "<1", "kinetic_energy_and_motion": "N 46%, O 30%, Mg 24%"}, {"frequency_cm-1": 506, "symmetry": "A1", "area_percent_of_strongest": 6, "kinetic_energy_and_motion": "O 65%, Mg 34%; stretches Mg–O"}, {"frequency_cm-1": 515, "symmetry": "A1", "area_percent_of_strongest": 47, "kinetic_energy_and_motion": "N 61%, Mg 24%"}, {"frequency_cm-1": 532, "symmetry": "B1", "area_percent_of_strongest": 6, "kinetic_energy_and_motion": "O 63%, Mg 37%; stretches Mg–O"}, {"frequency_cm-1": 533, "symmetry": "B2", "area_percent_of_strongest": 4, "kinetic_energy_and_motion": "O 70%, Mg 17%; stretches Mg–O"}, {"frequency_cm-1": 536, "symmetry": "A2", "area_percent_of_strongest": "<1", "kinetic_energy_and_motion": "O 72%, Mg 24%; stretches Mg–O"}, {"frequency_cm-1": 540, "symmetry": "B1", "area_percent_of_strongest": 2, "kinetic_energy_and_motion": "O 89%; stretches Mg–O"}, {"frequency_cm-1": 542, "symmetry": "A1", "area_percent_of_strongest": 10, "kinetic_energy_and_motion": "O 72%, Mg 25%; stretches Mg–O"}, {"frequency_cm-1": 546, "symmetry": "A2", "area_percent_of_strongest": "<1", "kinetic_energy_and_motion": "O 77%, Mg 22%; stretches Mg–O"}, {"frequency_cm-1": 586, "symmetry": "B2", "area_percent_of_strongest": "<1", "kinetic_energy_and_motion": "O 56%, Mg 22%, N 21%; stretches Mg–O"}], "optical_modes_by_where_symmetry_allows_them": {"Raman": "12A2", "Raman and infrared": "11A1 + 11B1 + 11B2"}, "mean_electronic_permittivity": 5.25}, "structure": {"cell": {"a": 5.748, "b": 8.114, "c": 5.39}, "sites": [["La", "4a", 0.0286, 0.1527, 0], ["Mg", "4a", 0.0659, 0.6023, 0.0156], ["O", "4a", 0.1163, 0.5799, 0.3775], ["N", "4a", 0.0457, 0.1484, 0.473]], "relaxed_in": "r²SCAN", "starting_structure": "a calculated one from the Open Quantum Materials Database"}, "ground_state": {"method": "r²SCAN", "program": "dft", "energy_above_hull_meV_per_atom": 87, "magnetic_order": "none"}, "notes_on_the_results": {"notes": ["The line at 112 cm⁻¹ is 69% as strong as the strongest, so the calculation's error could make them change places.", "In the vibration at 291 cm⁻¹, with the largest move of an atom taken as 0.1 Å, the first-order changes of length include +0.04 Å for La–O (2.42 Å long) and −0.06 to +0.08 Å for La–N (2.45 to 2.84 Å long, and changing most at 2.45).", "With a least direct gap of only 1.86 eV in r²SCAN, the Raman strengths are rough, and in our test a gap of 1.2 eV gave ZnO the wrong strongest line. They grow fast as a gap narrows, so any error in the gap shows in them, and a laser of 2.33 eV that is near the real gap, or above it, gives other strengths, by resonance.", "Polar modes are given at their transverse frequencies, with only the Raman area that is scattered within about 15 cm⁻¹ of those. Their longitudinal and oblique waves scatter at other frequencies, up to 658 cm⁻¹, and are left out of the lines, the total and the shares."]}, "run_times": {"this_property": ["r²SCAN DFPT Γ-point phonons, permittivity and Born charges with their ground state (16 atoms, 72 k-points, further k-points of its own for the field's response): 1.7 min on 16 vCPUs (Intel Xeon).", "r²SCAN DFPT Raman tensors and χ⁽²⁾ with their ground state (16 atoms, 60 k-points, 144-point k-mesh for the density and further k-points of its own for the field's response): 5.6 min on 16 vCPUs (Intel Xeon).", "Together these used 2.0 vCPU-hours."]}}